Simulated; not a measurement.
{"series": "Guests in place of Si at 0.0 and 4.6 Å in NiSi₂(111)", "what_changes": "the guest", "about": "These values are gathered from the members' own records, and the series may have further members that aren't given here. A pair of members is compared in the methods that have both. The methods disagree on it if two put it in opposite orders, each by more than any stated margin, and it's otherwise too close to tell if one is within that margin. Signs are counted likewise. A percentage is null where the mean size is within the margin. Agreement between methods doesn't show that they're right.", "quantities": [{"quantity": "the formation energy at the inner site, in eV", "methods_and_checks": ["Plane-wave PAW DFT in VASP 6.6.1, with its usual datasets at 450 eV. rev-vdW-DF2 made the structures, from the proposals of the learned potential PET-MAD. RPBE, BEEF-vdW and r²SCAN+rVV10 are single points on those, with all lengths scaled to each one's own lattice. The face is an ideal one, in a small cell with no other defect, and energies are electronic unless they say otherwise. The outer site is that element's outermost, and the inner one the deepest that was calculated on the same sublattice, each with its depth under the face's outermost atoms. B, C, N, O, P, S, the halogens, Ga, As, In and Sb are counted from their hydrides less H2, H from H2, Mn from its free atom, and the rest from their solids. Our check against measurements, mostly quoted ones, had only lone atoms in pure metals, with no halogen and only two on a lattice site. It added the interstitials' zero-point energies. For the deepest H's energy against the enthalpy of solution in the bulk, in 14 cases (H), rev-vdW-DF2 was off by a mean 0.11 eV (24% of their mean size), and by 21% in the changes between them, which met our mark. The first figure is 42% in RPBE, 52% in BEEF-vdW and 23% in r²SCAN+rVV10. For the face's state against the deepest, beside the enthalpy of segregation, in 15 cases (C, S, Si and H), rev-vdW-DF2 was off by a mean 0.29 eV (23% of their mean size), and by 56% in the changes between them, which missed our mark. The first figure is 25% in RPBE, 25% in BEEF-vdW and 30% in r²SCAN+rVV10. Those on a lattice site were off by 0.70 eV (50%) and 0.75 eV (79%), against measurements that we had marked beforehand as weak."], "members": [{"member": "H", "note": "At 0.0 Å the guest lies 1.1 Å off the site, at the side of the vacancy, whose own cost these energies include. At 4.6 Å the guest lies 1.1 Å off the site, at the side of the vacancy, whose own cost these energies include. The state at 0.0 Å isn't the lowest that was found. A structure with the guest over 2.4 Å from the site lies 0.10 eV lower, in rev-vdW-DF2 on the structures' mesh, and such structures weren't sought for themselves.", "rev-vdW-DF2": 1.05, "RPBE": 1.14, "BEEF-vdW": 1.17, "r²SCAN+rVV10": 1.07}, {"member": "B"}, {"member": "C", "note": "At 0.0 Å the guest lies 0.8 Å off the site, beside or over the vacancy, rather than in it. At 4.6 Å the guest lies 1.0 Å off the site, beside or over the vacancy, rather than in it. The state at 1.4 Å isn't the lowest that was found. A structure with one of the film's atoms moved by over 1.5 Å lies 0.63 eV lower, in rev-vdW-DF2 on the structures' mesh, and such structures weren't sought for themselves. The state at 3.0 Å has a whole plane of the film shifted sideways by 0.3 Å, so its energy may depend on the slab's size. The state at 4.6 Å has a whole plane of the film shifted sideways by 0.3 Å, so its energy may depend on the slab's size.", "rev-vdW-DF2": 4.83, "RPBE": 5.18, "BEEF-vdW": 4.87, "r²SCAN+rVV10": 5.32}, {"member": "N", "note": "At 0.0 Å the guest lies 0.9 Å off the site, beside or over the vacancy, rather than in it. At 4.6 Å the guest lies 1.2 Å off the site, beside or over the vacancy, rather than in it. The state at 1.4 Å isn't the lowest that was found. A structure with one of the film's atoms moved by over 1.5 Å lies 0.41 eV lower, in rev-vdW-DF2 on the structures' mesh, and such structures weren't sought for themselves.", "rev-vdW-DF2": 2.84, "RPBE": 3.29, "BEEF-vdW": 2.97, "r²SCAN+rVV10": 3.33}, {"member": "O", "note": "At 0.0 Å the guest lies 1.0 Å off the site, beside or over the vacancy, rather than in it. At 4.6 Å the guest lies 1.2 Å off the site, beside or over the vacancy, rather than in it. The state at 1.4 Å isn't the lowest that was found. A structure with the guest over 2.4 Å from the site lies 0.28 eV lower, in rev-vdW-DF2 on the structures' mesh, and such structures weren't sought for themselves.", "rev-vdW-DF2": 1.54, "RPBE": 1.94, "BEEF-vdW": 1.61, "r²SCAN+rVV10": 1.74}, {"member": "F", "note": "At 0.0 Å the guest lies 1.0 Å off the site, beside or over the vacancy, rather than in it. At 4.6 Å the guest lies 1.1 Å off the site, beside or over the vacancy, rather than in it.", "rev-vdW-DF2": 1.68, "RPBE": 1.99, "BEEF-vdW": 1.69, "r²SCAN+rVV10": 1.87}, {"member": "Mg"}, {"member": "Al"}, {"member": "S", "note": "The state at 1.4 Å isn't the lowest that was found. A structure with the guest over 2.4 Å from the site lies 0.70 eV lower, in rev-vdW-DF2 on the structures' mesh, and such structures weren't sought for themselves.", "rev-vdW-DF2": 1.05, "RPBE": 1.64, "BEEF-vdW": 1.31, "r²SCAN+rVV10": 1.57}, {"member": "Cl", "note": "At 0.0 Å the guest lies 1.1 Å off the site, beside or over the vacancy, rather than in it. The state at 0.0 Å isn't the lowest that was found. A structure with the guest over 2.4 Å from the site lies 0.50 eV lower, in rev-vdW-DF2 on the structures' mesh, and such structures weren't sought for themselves. The state at 1.4 Å isn't the lowest that was found. A structure with the guest over 2.4 Å from the site lies 2.61 eV lower, in rev-vdW-DF2 on the structures' mesh, and such structures weren't sought for themselves.", "rev-vdW-DF2": 2.84, "RPBE": 3.46, "BEEF-vdW": 3.13, "r²SCAN+rVV10": 3.49}, {"member": "Sc"}, {"member": "Ti", "note": "At 0.0 Å the guest lies 2.1 Å off the site, beside or over the vacancy, rather than in it."}, {"member": "Ni", "note": "At 0.0 Å the guest lies 2.2 Å off the site, beside or over the vacancy, rather than in it."}, {"member": "Cu", "RPBE": -0.2}, {"member": "Zn", "rev-vdW-DF2": -0.3}, {"member": "Ga", "rev-vdW-DF2": -1.72, "RPBE": -1.34, "BEEF-vdW": -1.56, "r²SCAN+rVV10": -1.86}, {"member": "Ge"}, {"member": "As", "rev-vdW-DF2": -0.01}, {"member": "Br", "note": "At 0.0 Å the guest lies 1.2 Å off the site, beside or over the vacancy, rather than in it. The state at 0.0 Å isn't the lowest that was found. A structure with the guest over 2.4 Å from the site lies 0.22 eV lower, in rev-vdW-DF2 on the structures' mesh, and such structures weren't sought for themselves. The state at 1.4 Å isn't the lowest that was found. A structure with the guest over 2.4 Å from the site lies 2.77 eV lower, in rev-vdW-DF2 on the structures' mesh, and such structures weren't sought for themselves.", "rev-vdW-DF2": 3.1, "RPBE": 3.71, "BEEF-vdW": 3.41, "r²SCAN+rVV10": 3.93}, {"member": "Zr", "note": "The state at 1.4 Å has one of the film's atoms 1.4 Å off its site, so its energy includes that rearrangement.", "rev-vdW-DF2": 0.1}, {"member": "Nb", "note": "At 0.0 Å the guest lies 2.2 Å off the site, beside or over the vacancy, rather than in it.", "RPBE": 0.6}, {"member": "Mo", "note": "At 0.0 Å the guest lies 2.2 Å off the site, beside or over the vacancy, rather than in it. At 4.6 Å the guest lies 2.4 Å off the site, beside or over the vacancy, rather than in it."}, {"member": "Ru", "note": "At 0.0 Å the guest lies 2.3 Å off the site, beside or over the vacancy, rather than in it. At 4.6 Å the guest lies 2.3 Å off the site, beside or over the vacancy, rather than in it.", "RPBE": 0.05, "BEEF-vdW": -0.04}, {"member": "Pd", "BEEF-vdW": -0.5}, {"member": "Ag", "BEEF-vdW": 0.7, "r²SCAN+rVV10": 0.7}, {"member": "In", "note": "The state at 1.4 Å isn't the lowest that was found. A structure with the guest over 2.4 Å from the site lies 0.41 eV lower, in rev-vdW-DF2 on the structures' mesh, and such structures weren't sought for themselves.", "rev-vdW-DF2": -1.24, "BEEF-vdW": -1.05, "r²SCAN+rVV10": -1.15}, {"member": "Sn", "note": "The state at 1.4 Å isn't the lowest that was found. A structure with the guest over 2.4 Å from the site lies 0.61 eV lower, in rev-vdW-DF2 on the structures' mesh, and such structures weren't sought for themselves.", "rev-vdW-DF2": 1.18, "RPBE": 1.27, "BEEF-vdW": 1.26, "r²SCAN+rVV10": 1.4}, {"member": "Sb", "note": "The state at 1.4 Å isn't the lowest that was found. A structure with the guest over 2.4 Å from the site lies 0.62 eV lower, in rev-vdW-DF2 on the structures' mesh, and such structures weren't sought for themselves."}, {"member": "I", "note": "At 0.0 Å the guest lies 1.1 Å off the site, beside or over the vacancy, rather than in it. The state at 1.4 Å isn't the lowest that was found. A structure with the guest over 2.4 Å from the site lies 3.81 eV lower, in rev-vdW-DF2 on the structures' mesh, and such structures weren't sought for themselves. The state at 3.0 Å has a whole plane of the film shifted sideways by 0.4 Å, so its energy may depend on the slab's size.", "rev-vdW-DF2": 3.74, "RPBE": 4.36, "BEEF-vdW": 4.04, "r²SCAN+rVV10": 4.75}, {"member": "Hf", "rev-vdW-DF2": 0.03, "RPBE": 0.07, "BEEF-vdW": 0.09}, {"member": "Ta", "note": "At 0.0 Å the guest lies 2.2 Å off the site, beside or over the vacancy, rather than in it."}, {"member": "W", "note": "At 0.0 Å the guest lies 2.2 Å off the site, beside or over the vacancy, rather than in it. At 4.6 Å the guest lies 2.4 Å off the site, beside or over the vacancy, rather than in it.", "rev-vdW-DF2": 1.5, "RPBE": 1.34, "BEEF-vdW": 1.28, "r²SCAN+rVV10": 1.82}, {"member": "Ir", "note": "At 0.0 Å the guest lies 2.2 Å off the site, beside or over the vacancy, rather than in it.", "rev-vdW-DF2": -0.09, "r²SCAN+rVV10": 0.07}, {"member": "Pt"}]}, {"quantity": "the energy at the outer site over that at the inner, in eV", "methods_and_checks": ["Plane-wave PAW DFT in VASP 6.6.1, with its usual datasets at 450 eV. rev-vdW-DF2 made the structures, from the proposals of the learned potential PET-MAD. RPBE, BEEF-vdW and r²SCAN+rVV10 are single points on those, with all lengths scaled to each one's own lattice. The face is an ideal one, in a small cell with no other defect, and energies are electronic unless they say otherwise. The outer site is that element's outermost, and the inner one the deepest that was calculated on the same sublattice, each with its depth under the face's outermost atoms. B, C, N, O, P, S, the halogens, Ga, As, In and Sb are counted from their hydrides less H2, H from H2, Mn from its free atom, and the rest from their solids. Our check against measurements, mostly quoted ones, had only lone atoms in pure metals, with no halogen and only two on a lattice site. It added the interstitials' zero-point energies. For the deepest H's energy against the enthalpy of solution in the bulk, in 14 cases (H), rev-vdW-DF2 was off by a mean 0.11 eV (24% of their mean size), and by 21% in the changes between them, which met our mark. The first figure is 42% in RPBE, 52% in BEEF-vdW and 23% in r²SCAN+rVV10. For the face's state against the deepest, beside the enthalpy of segregation, in 15 cases (C, S, Si and H), rev-vdW-DF2 was off by a mean 0.29 eV (23% of their mean size), and by 56% in the changes between them, which missed our mark. The first figure is 25% in RPBE, 25% in BEEF-vdW and 30% in r²SCAN+rVV10. Those on a lattice site were off by 0.70 eV (50%) and 0.75 eV (79%), against measurements that we had marked beforehand as weak."], "members": [{"member": "H", "note": "At 0.0 Å the guest lies 1.1 Å off the site, at the side of the vacancy, whose own cost these energies include. At 4.6 Å the guest lies 1.1 Å off the site, at the side of the vacancy, whose own cost these energies include. The state at 0.0 Å isn't the lowest that was found. A structure with the guest over 2.4 Å from the site lies 0.10 eV lower, in rev-vdW-DF2 on the structures' mesh, and such structures weren't sought for themselves.", "RPBE": -0.2, "BEEF-vdW": -0.21}, {"member": "B", "rev-vdW-DF2": -0.2, "RPBE": -0.31, "BEEF-vdW": -0.3}, {"member": "C", "note": "At 0.0 Å the guest lies 0.8 Å off the site, beside or over the vacancy, rather than in it. At 4.6 Å the guest lies 1.0 Å off the site, beside or over the vacancy, rather than in it. The state at 1.4 Å isn't the lowest that was found. A structure with one of the film's atoms moved by over 1.5 Å lies 0.63 eV lower, in rev-vdW-DF2 on the structures' mesh, and such structures weren't sought for themselves. The state at 3.0 Å has a whole plane of the film shifted sideways by 0.3 Å, so its energy may depend on the slab's size. The state at 4.6 Å has a whole plane of the film shifted sideways by 0.3 Å, so its energy may depend on the slab's size.", "RPBE": -0.63, "r²SCAN+rVV10": -0.58}, {"member": "N", "note": "At 0.0 Å the guest lies 0.9 Å off the site, beside or over the vacancy, rather than in it. At 4.6 Å the guest lies 1.2 Å off the site, beside or over the vacancy, rather than in it. The state at 1.4 Å isn't the lowest that was found. A structure with one of the film's atoms moved by over 1.5 Å lies 0.41 eV lower, in rev-vdW-DF2 on the structures' mesh, and such structures weren't sought for themselves.", "rev-vdW-DF2": -0.15, "BEEF-vdW": -0.26}, {"member": "O", "note": "At 0.0 Å the guest lies 1.0 Å off the site, beside or over the vacancy, rather than in it. At 4.6 Å the guest lies 1.2 Å off the site, beside or over the vacancy, rather than in it. The state at 1.4 Å isn't the lowest that was found. A structure with the guest over 2.4 Å from the site lies 0.28 eV lower, in rev-vdW-DF2 on the structures' mesh, and such structures weren't sought for themselves.", "BEEF-vdW": -0.54}, {"member": "F", "note": "At 0.0 Å the guest lies 1.0 Å off the site, beside or over the vacancy, rather than in it. At 4.6 Å the guest lies 1.1 Å off the site, beside or over the vacancy, rather than in it.", "rev-vdW-DF2": -0.75, "RPBE": -0.89, "r²SCAN+rVV10": -0.88}, {"member": "Mg", "RPBE": -0.07, "BEEF-vdW": -0.1, "r²SCAN+rVV10": -0.15}, {"member": "Al", "BEEF-vdW": 0.52, "r²SCAN+rVV10": 0.56}, {"member": "S", "note": "The state at 1.4 Å isn't the lowest that was found. A structure with the guest over 2.4 Å from the site lies 0.70 eV lower, in rev-vdW-DF2 on the structures' mesh, and such structures weren't sought for themselves.", "rev-vdW-DF2": -1.27, "RPBE": -1.37, "BEEF-vdW": -1.39, "r²SCAN+rVV10": -1.62}, {"member": "Cl", "note": "At 0.0 Å the guest lies 1.1 Å off the site, beside or over the vacancy, rather than in it. The state at 0.0 Å isn't the lowest that was found. A structure with the guest over 2.4 Å from the site lies 0.50 eV lower, in rev-vdW-DF2 on the structures' mesh, and such structures weren't sought for themselves. The state at 1.4 Å isn't the lowest that was found. A structure with the guest over 2.4 Å from the site lies 2.61 eV lower, in rev-vdW-DF2 on the structures' mesh, and such structures weren't sought for themselves.", "rev-vdW-DF2": -2.62, "RPBE": -2.83, "BEEF-vdW": -2.88, "r²SCAN+rVV10": -3.13}, {"member": "Sc", "r²SCAN+rVV10": -0.58}, {"member": "Ti", "note": "At 0.0 Å the guest lies 2.1 Å off the site, beside or over the vacancy, rather than in it.", "rev-vdW-DF2": 0.39, "RPBE": 0.21}, {"member": "Ni", "note": "At 0.0 Å the guest lies 2.2 Å off the site, beside or over the vacancy, rather than in it.", "rev-vdW-DF2": 1.12, "RPBE": 0.86, "BEEF-vdW": 0.84, "r²SCAN+rVV10": 1.11}, {"member": "Cu", "rev-vdW-DF2": 0.75, "RPBE": 0.63}, {"member": "Zn", "RPBE": 0.2, "BEEF-vdW": 0.17, "r²SCAN+rVV10": 0.42}, {"member": "Ga", "rev-vdW-DF2": -0.07, "RPBE": -0.1, "BEEF-vdW": -0.15, "r²SCAN+rVV10": 0.07}, {"member": "Ge", "rev-vdW-DF2": -0.58, "RPBE": -0.58}, {"member": "As", "rev-vdW-DF2": -1.06, "RPBE": -1.09, "BEEF-vdW": -1.13, "r²SCAN+rVV10": -1.38}, {"member": "Br", "note": "At 0.0 Å the guest lies 1.2 Å off the site, beside or over the vacancy, rather than in it. The state at 0.0 Å isn't the lowest that was found. A structure with the guest over 2.4 Å from the site lies 0.22 eV lower, in rev-vdW-DF2 on the structures' mesh, and such structures weren't sought for themselves. The state at 1.4 Å isn't the lowest that was found. A structure with the guest over 2.4 Å from the site lies 2.77 eV lower, in rev-vdW-DF2 on the structures' mesh, and such structures weren't sought for themselves.", "rev-vdW-DF2": -3.27, "RPBE": -3.43, "BEEF-vdW": -3.53, "r²SCAN+rVV10": -3.95}, {"member": "Zr", "note": "The state at 1.4 Å has one of the film's atoms 1.4 Å off its site, so its energy includes that rearrangement.", "RPBE": 0.11, "BEEF-vdW": 0.09}, {"member": "Nb", "note": "At 0.0 Å the guest lies 2.2 Å off the site, beside or over the vacancy, rather than in it.", "RPBE": -0.36, "r²SCAN+rVV10": -0.07}, {"member": "Mo", "note": "At 0.0 Å the guest lies 2.2 Å off the site, beside or over the vacancy, rather than in it. At 4.6 Å the guest lies 2.4 Å off the site, beside or over the vacancy, rather than in it.", "rev-vdW-DF2": -0.3, "BEEF-vdW": -0.36}, {"member": "Ru", "note": "At 0.0 Å the guest lies 2.3 Å off the site, beside or over the vacancy, rather than in it. At 4.6 Å the guest lies 2.3 Å off the site, beside or over the vacancy, rather than in it.", "rev-vdW-DF2": -0.02, "RPBE": -0.11, "BEEF-vdW": -0.08, "r²SCAN+rVV10": -0.06}, {"member": "Pd", "rev-vdW-DF2": 1.11, "RPBE": 0.88, "BEEF-vdW": 0.9, "r²SCAN+rVV10": 1.08}, {"member": "Ag", "BEEF-vdW": -0.17, "r²SCAN+rVV10": 0.07}, {"member": "In", "note": "The state at 1.4 Å isn't the lowest that was found. A structure with the guest over 2.4 Å from the site lies 0.41 eV lower, in rev-vdW-DF2 on the structures' mesh, and such structures weren't sought for themselves.", "rev-vdW-DF2": -1.02, "RPBE": -1.07, "BEEF-vdW": -1.16, "r²SCAN+rVV10": -1.0}, {"member": "Sn", "note": "The state at 1.4 Å isn't the lowest that was found. A structure with the guest over 2.4 Å from the site lies 0.61 eV lower, in rev-vdW-DF2 on the structures' mesh, and such structures weren't sought for themselves.", "rev-vdW-DF2": -1.5, "RPBE": -1.48, "BEEF-vdW": -1.59, "r²SCAN+rVV10": -1.62}, {"member": "Sb", "note": "The state at 1.4 Å isn't the lowest that was found. A structure with the guest over 2.4 Å from the site lies 0.62 eV lower, in rev-vdW-DF2 on the structures' mesh, and such structures weren't sought for themselves.", "rev-vdW-DF2": -2.13, "RPBE": -2.08, "BEEF-vdW": -2.15, "r²SCAN+rVV10": -2.52}, {"member": "I", "note": "At 0.0 Å the guest lies 1.1 Å off the site, beside or over the vacancy, rather than in it. The state at 1.4 Å isn't the lowest that was found. A structure with the guest over 2.4 Å from the site lies 3.81 eV lower, in rev-vdW-DF2 on the structures' mesh, and such structures weren't sought for themselves. The state at 3.0 Å has a whole plane of the film shifted sideways by 0.4 Å, so its energy may depend on the slab's size.", "rev-vdW-DF2": -4.32, "RPBE": -4.37, "BEEF-vdW": -4.51, "r²SCAN+rVV10": -5.16}, {"member": "Hf", "r²SCAN+rVV10": 0.2}, {"member": "Ta", "note": "At 0.0 Å the guest lies 2.2 Å off the site, beside or over the vacancy, rather than in it.", "rev-vdW-DF2": 0.04, "RPBE": -0.18, "r²SCAN+rVV10": 0.1}, {"member": "W", "note": "At 0.0 Å the guest lies 2.2 Å off the site, beside or over the vacancy, rather than in it. At 4.6 Å the guest lies 2.4 Å off the site, beside or over the vacancy, rather than in it.", "rev-vdW-DF2": -0.35, "BEEF-vdW": -0.4}, {"member": "Ir", "note": "At 0.0 Å the guest lies 2.2 Å off the site, beside or over the vacancy, rather than in it.", "rev-vdW-DF2": 0.88, "BEEF-vdW": 0.62, "r²SCAN+rVV10": 0.76}, {"member": "Pt", "rev-vdW-DF2": 1.3, "RPBE": 1.09, "BEEF-vdW": 1.12, "r²SCAN+rVV10": 1.32}]}]}